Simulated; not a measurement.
{"formula": "Ba2Ga7Si", "space_group": "P-4m2", "property": "relaxed structure and formation energy", "method": {"name": "r²SCAN", "program": "dft", "known_error": "On alloys and other crystals with few anions or none in our tests, it missed measured formation enthalpies by 0.05 eV per atom and volumes by 1.5% on average. Its competing phases and elements may have used any of our builds. Put on one zero, their energies agreed within 0.13 meV per atom in nine of ten, but about one magnetic run in fifty ended in another state."}, "notes": ["A learned potential took the relaxation's first steps, and DFT finished it. No distortion of lower symmetry was looked for, except any that an order of spins or orbitals brings, so the crystal may be unstable against one.", "The hull is built from a list of measured and predicted phases of these elements, in the same method. Most of those were relaxed by a learned potential and then loosely by DFT, which in a few left the potential's cell as it was.", "The states at the Fermi level are averaged over about 0.1 eV.", "A label such as Ga1 counts that element's sites, in the structure's order.", "The formation energy is relative to bcc Ba, α-Ga and diamond Si.", "Our list of phases has no other structure of this formula, so none was compared."], "values": {"formation_energy_eV_per_atom": -0.447, "energy_above_hull_meV_per_atom": 32, "cohesive_energy_eV_per_atom": 3.31, "band_gap_eV": 0.0, "states_at_fermi_level_per_eV_per_atom": 0.24, "unenhanced_sommerfeld_coefficient_mJ_per_K2_per_mol_of_atoms": 0.56, "density_g_per_cm3": 5.92, "volume_Å3_per_atom": 22.2, "magnetic_order": "none", "dimensions_of_bonding": 3, "is_polar": false, "nearest_neighbours_Å": {"Ga–Ga": 2.62, "Ga–Si": 2.64, "Ba–Ga": 3.48}, "neighbours": {"Ba": "14 Ga (2 at 3.48, 8 at 3.49 and 4 at 3.52 Å) and 2 Si at 3.48 Å", "Ga1 and Ga2": "8 Ga (4 at 2.67 and 4 at 3.24 Å) and 4 Ba at 3.52 Å", "Ga3": "4 Ga at 2.64 Å, 4 Si at 3.24 Å and 4 Ba at 3.48 Å", "Ga4": "3 Ga (1 at 2.62 and 2 at 2.64 Å), 2 Si at 2.64 Å and 4 Ba at 3.49 Å", "Ga5": "5 Ga (1 at 2.62 and 4 at 2.67 Å) and 4 Ba at 3.49 Å", "Si": "4 Ga at 2.64 Å and 4 Ba at 3.48 Å [4 more Ga at 3.24 Å]"}, "lowest_mixture_of_other_formulas": [{"formula": "BaGa4", "space_group": "I4/mmm", "share_of_atoms": 0.833, "formation_energy_eV_per_atom": -0.509, "structure_is_from": "the Materials Project"}, {"formula": "BaGaSi", "space_group": "P-6m2", "share_of_atoms": 0.1, "formation_energy_eV_per_atom": -0.555, "structure_is_from": "the Materials Project"}, {"formula": "Si", "share_of_atoms": 0.067}], "energy_above_that_mixture_meV_per_atom": 32}, "structure": {"cell": {"a": 4.58, "c": 10.582}, "sites": [["Ba", "2g", 0, 0.5, 0.252], ["Ga", "1a", 0, 0, 0], ["Ga", "1b", 0.5, 0.5, 0], ["Ga", "1c", 0.5, 0.5, 0.5], ["Ga", "2g", 0, 0.5, 0.6238], ["Ga", "2g", 0, 0.5, 0.8711], ["Si", "1d", 0, 0, 0.5]], "relaxed_in": "r²SCAN", "before_relaxation": {"source": "a calculated one from the Alexandria database", "space_group": "P-4m2", "cell": {"a": 4.645, "c": 10.657}, "sites": [["Ba", "2g", 0, 0.5, 0.2517], ["Ga", "1a", 0, 0, 0], ["Ga", "1b", 0.5, 0.5, 0], ["Ga", "1c", 0.5, 0.5, 0.5], ["Ga", "2g", 0, 0.5, 0.6234], ["Ga", "2g", 0, 0.5, 0.8721], ["Si", "1d", 0, 0, 0.5]]}}, "notes_on_the_results": {"notes": ["No moments survive from a start with parallel spins."]}, "run_times": {"relaxation_and_ground_state": ["The learned potential PET-MAD, first guess at the structure, which DFT may not use (10 atoms): 10 s on 4 vCPUs (Intel Xeon).", "r²SCAN single point, 4 runs (10 atoms): from 9 s (144 k-points, light settings) to 26 s (384 k-points) on 4 vCPUs, summing to 69 s.", "r²SCAN relaxation (10 atoms, 192 k-points, 4 steps): 8 s on 16 vCPUs (AMD EPYC).", "r²SCAN single point with band energies (10 atoms, 196 k-points, bands at 121 k-points): 15 s on 16 vCPUs (AMD EPYC).", "Together these used 11 vCPU-minutes."]}}